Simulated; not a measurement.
{"formula": "Sc2ZrGa3", "space_group": "Cmmm", "property": "plasma frequency and Fermi velocity", "method": {"name": "r²SCAN", "program": "The DFT code and BoltzTraP2 26.3.1", "known_error": "In our tests on 28 metals, its plasma frequencies missed the measured ones by 13% in the median and were mostly too high, most of all in the magnets Fe and FeSn, at 1.7 and 2.6 times the measured."}, "notes": ["BoltzTraP2 interpolated the bands from 5380 irreducible k-points. The sums over the Fermi surface are at 300 K, without spin–orbit coupling. The plasma frequency is Drude's, unscreened. All electrons are taken to have one mean free path λ, which isn't calculated. Correlations that make electrons heavier are left out."], "structure": {"cell": {"a": 4.853, "b": 14.511, "c": 3.189}, "sites": [["Sc", "4i", 0, 0.3349, 0], ["Zr", "2a", 0, 0, 0], ["Ga", "2c", 0.5, 0, 0.5], ["Ga", "4j", 0, 0.169, 0.5]], "relaxed_in": "r²SCAN", "starting_structure": "a calculated one from the Alexandria database"}, "values": {"plasma_frequency_eV": 3.88, "rms_fermi_velocity_1e5_m_per_s": 4.21, "resistivity_times_mean_free_path_1e-16_ohm_m2": 16.1, "lowest_plasma_frequency_eV": 3.37, "highest_plasma_frequency_eV": 4.38, "resistivity_times_mean_free_path_along_best_axis_1e-16_ohm_m2": 12.8, "resistivity_times_mean_free_path_along_worst_axis_1e-16_ohm_m2": 21.1}, "ground_state": {"method": "r²SCAN", "program": "dft", "energy_above_hull_meV_per_atom": 129, "magnetic_order": "none"}, "notes_on_the_results": {"notes": ["The plasma frequency is 4.38 eV along c, 3.83 along a and 3.37 along b, with a root mean square of 3.88. On their own k-mesh, these sums have 0.61 states per eV and atom at the Fermi level.", "The resistivity times λ is 12.8 × 10⁻¹⁶ Ω m² along c, 16.4 along a and 21.1 along b, with a harmonic mean of 16.1."]}, "run_times": {"this_property": ["r²SCAN single point with band energies (6 atoms, 384 k-points, bands at 126 k-points): 7 s on 4 vCPUs (AMD EPYC).", "r²SCAN single point with band energies, 9 runs (6 atoms, 384 k-points): from 5 s (bands at 312 k-points) to 19 s (bands at 2,690 k-points) on 16 vCPUs, summing to 1.7 min.", "BoltzTraP2, band interpolation and Boltzmann transport, 4 runs (6 atoms): from 5 s (5 bands, 126 irreducible k-points) to 24 s (5 bands, 2,030 irreducible k-points) on 4 vCPUs (Intel Xeon), summing to 45 s.", "BoltzTraP2, band interpolation and Boltzmann transport (6 atoms, 6 bands, 5,380 irreducible k-points): 91 s on 32 vCPUs (Intel Xeon).", "Together these used 79 vCPU-minutes."]}}